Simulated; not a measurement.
{"formula": "LiBa2IO6", "space_group": "Fm-3m", "property": "orbital make-up of the electronic states", "method": {"name": "r²SCAN, with Löwdin's projections of the states", "program": "our DFT code", "known_error": "In our tests on 61 crystals, our DFT code and VASP agreed within 0.05 eV on a centre and 1 point on a share nine times in ten, but another choice of orbitals often changes a share by 10 to 60% of itself, and typically moves a centre by 0.1 eV, or by 0.3 for an early metal's d and 0.7 for a metal's p."}, "notes": ["Our DFT code projects the states on free atoms' orbitals, made orthogonal by Löwdin's method, and our own script averages over energy, so counts and shares are approximate.", "A shell's centre is the mean energy of the middle 80% of its filled states, over all its element's atoms, and its marks are the means around their 10% and 90% points. Its count includes its share of the bonds, so a formally empty shell has one too.", "What a shell has below the lowest energy that is counted, as in the 2s bands of N, O and F, is left out, so its count can be short.", "Energies are from the valence-band top, and states are counted down to −12 eV, or −17 for Ba 5p. A shell may have gaps between its marks, so its centre is a mean and needn't be a level. Weight in a distant band can pull a mark far out, and the centre too.", "The shares of the highest filled and the lowest empty state are means over any states that are degenerate with them. Those within 0.3 eV can differ, since a flatter band nearby can outweigh that state.", "The empty d shell of Ba is projected on for the shares, and not for the counts.", "The d shell of Ba is wide enough to take in part of the neighbours' states, so its weight in the filled states can be too high.", "These states are calculated without spin–orbit coupling, which would split Ba 5p and I 5p.", "The remaining notes are on the crystal's structure and ground state.", "The gap in r²SCAN is typically 20 to 30% too narrow, by our tests."], "caution": "Some of these results are doubtful; see the notes after them.", "structure": {"cell": {"a": 8.199}, "sites": [["Li", "4a", 0, 0, 0], ["Ba", "8c", 0.25, 0.25, 0.25], ["I", "4b", 0.5, 0.5, 0.5], ["O", "24e", 0.2696, 0, 0]], "relaxed_in": "r²SCAN", "starting_structure": "a calculated one from the Materials Project"}, "values": {"filled_shells": {"Ba 5p": {"electrons_per_atom": 5.9, "centre_eV": -10.17, "lower_mark_eV": -10.6, "upper_mark_eV": -8.9}, "I 5p": {"electrons_per_atom": 1.4, "centre_eV": -5.69, "lower_mark_eV": -6.1, "upper_mark_eV": -5.4}, "O 2p": {"electrons_per_atom": 5.2, "centre_eV": -1.93, "lower_mark_eV": -5.5, "upper_mark_eV": -0.4}}, "shares_within_0.3_eV_of_the_valence_band_top_percent": {"O 2p": 97, "Ba 5d": 2, "the rest": 1}, "shares_within_0.3_eV_of_the_conduction_band_bottom_percent": {"O 2p": 49, "the rest": 51}, "shares_of_the_highest_filled_state_percent": {"O 2p": 99, "the rest": 1}, "shares_of_the_lowest_empty_state_percent": {"O 2p": 46, "the rest": 54}}, "ground_state": {"method": "r²SCAN", "program": "our DFT code", "energy_above_hull_meV_per_atom": 0, "magnetic_order": "none"}, "notes_on_the_results": {"notes": ["The highest energy at which Ba 5p holds most of the states is −9.49 eV, with no empty range between that and the next filled states.", "The rest of the states lies in shells that aren't named, such as most elements' outer s, or in no orbital, as between the atoms. At the conduction-band bottom it is so large that the named shells are a poor description. Most metals' empty p shells aren't projected on, so their neighbours' counts and shares take in part of that weight."]}, "run_times": {"this_property": ["Our DFT code, r²SCAN single point with density of states, 2 runs (10 atoms, 6×6×6 k-mesh, 12×12×12 k-mesh for the density of states): 6 to 7 s each on 16 vCPUs (AMD EPYC).", "Of these, the runs added for the analysis of the shells (methods run: r²SCAN) used 1.9 vCPU-minutes.", "Of these, the runs added for the analysis of the band edges (methods run: r²SCAN) used 96 vCPU-seconds.", "A calculation may also rest on runs that weren't added for it."]}}